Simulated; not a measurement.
{"formula": "Ca3SeF3", "space_group": "R-3", "property": "large polarons", "method": {"name": "r²SCAN, by Fröhlich's model and Feynman's solution of it, from the band masses, the Born charges and the vibrations at Γ", "program": "dft", "known_error": "In our tests on six simple semiconductors and halides, the electrons' coupling lay within 20% of the value that follows from measurements in five (listed by Devreese, arXiv:cond-mat/0004497) and was half of it in CuCl (whose measured phonon we took from memory), and holes, edges of d or f bands and compounds of Pb, Bi or Po weren't tested."}, "notes": ["Spin–orbit coupling is left out. Where an edge is made of the levels of Se, other than s levels, it can change that carrier's mass severalfold, and the other values change with the mass.", "Masses are in electron masses, at the polar phonons' energy from each band edge, and α is the Fröhlich coupling. The model leaves out short-range forces, which can trap a carrier whatever its α.", "Here k is in the reciprocal vectors of the cell that is given.", "The remaining notes are on the crystal's structure and ground state.", "The gap in r²SCAN is typically 20 to 30% too narrow, by our tests."], "caution": "Some of these results are doubtful; see the notes after them.", "values": {"electron_frohlich_coupling": 3.57, "electron_polaron_binding_meV": 153, "electron_polaron_mass_m_e": 4.8, "hole_frohlich_coupling": 5.98, "hole_polaron_binding_meV": null, "hole_polaron_mass_m_e": null, "mean_longitudinal_polar_phonon_meV": 40}, "structure": {"cell": {"a": 6.837, "c": 19.865}, "sites": [["Ca", "18f", 0.0004, 0.3245, 0.0883], ["Se", "6c", 0, 0, 0.3333], ["F", "18f", -0.0004, 0.6669, 0.1278]], "relaxed_in": "r²SCAN", "starting_structure": "a calculated one from the Alexandria database"}, "ground_state": {"method": "r²SCAN", "program": "dft", "energy_above_hull_meV_per_atom": 92, "magnetic_order": "none"}, "notes_on_the_results": {"notes": ["ε∞ is 4.47 and ε₀ is 10.8, and 1/ε∞ − 1/ε₀, as a mean over directions, is 0.132. The longitudinal polar modes that screen most lie between 30 and 49 meV.", "Electrons, at the zone-boundary point k = (0, 0, 1.5): the conductivity mass is 2.0, and α uses ⟨√m⟩² = 2.2. Summed over the polar modes, α is 3.57, and with a mean phonon of 41 meV the length √(ħ/2mω) is 6.6 Å. The polaron is bound by 153 meV, and its mass is 4.8. With the band's anisotropy, the coupling adds to the polaron's mass, to first order, as α = 4.00 would in a round band. By direction and band, the masses run from about 1.5 to 6.0 or more, so one mass stands for them only roughly.", "Holes, at the zone-boundary point k = (0, 0.5, 1): the conductivity mass is 4.6, and α uses ⟨√m⟩² = 6.0. Summed over the polar modes, α is 5.98, and with a mean phonon of 41 meV the length √(ħ/2mω) is 3.9 Å. The polaron is bound by 272 meV, and its mass is 56. With the band's anisotropy, the coupling adds to the polaron's mass, to first order, as α = 8.38 would in a round band. By direction and band, the masses run from about 1.8 to 24 or more, so one mass stands for them only roughly. The polaron's binding and mass count as no value, since so strongly coupled a carrier may well trap itself and hop, which a large polaron's model doesn't describe.", "Each band within 0.12 eV of an edge is calculated out to 0.4 Å⁻¹ from it, and interpolated smoothly between the calculated directions. The conductivity mass is from the carriers' mean squared speed in those bands, by Boltzmann's weights. Their kT is set to two fifths of the phonons' energy, so that a parabolic band's current would be carried at that energy.", "For the coupling and the range of masses, a band is taken as a parabola in each direction, which understates α and the polaron's mass where it flattens further out. Where it doesn't reach the phonons' energy, the parabola is fitted where it comes nearest to that, and is rough. In the coupling, a split-off band counts by its Boltzmann factor at 300 K, or is left out if it's over 0.04 eV away and flat in some direction. A polaron's mass is the conductivity mass times the factor that Feynman's whole solution gives for the ellipsoid that best fits its band.", "With so narrow a calculated gap, ε∞ and a light band's mass can be far off, and the polarons' values with them."]}, "run_times": {"this_property": ["r²SCAN DFPT Γ-point phonons, permittivity and Born charges with their ground state (14 atoms, 98 k-points, further k-points of its own for the field's response): 2.4 min on 16 vCPUs (Intel Xeon).", "r²SCAN single point with band energies, 2 runs (14 atoms, 50 k-points): 9 s (bands at 77 k-points) and 15 s (bands at 189 k-points) on 16 vCPUs (Intel Xeon).", "Together these used 45 vCPU-minutes."]}}